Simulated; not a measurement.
{"formula": "Mn3Ir", "space_group": "Pm-3m", "property": "relaxed structure and ground state", "method": {"name": "r²SCAN", "program": "dft", "spin_orbit_shift_from": {"band gap": "r²SCAN+SOC", "formation energy": "r²SCAN+SOC"}, "in_general": "The crystal is relaxed with density functional theory in a plane-wave PAW code, using r²SCAN, a meta-GGA functional, with spin. DFT starts from a learned potential's guess (PET-MAD or PET-OMat) where that lies near the starting structure, and from the starting structure too where the guess goes far. A few collinear magnetic orders are tried wherever a moment survives, and the relaxation keeps the starting symmetry unless such an order lowers it. All this is at 0 K, for perfectly ordered crystals, without zero-point energy, spin–orbit coupling, a Hubbard U or long-range dispersion forces.", "caveats": ["In our tests r²SCAN made most magnetic metals' net moments too large, a few by over half. A weak moment can be several times too large, and even a large one may not be real."]}, "notes": ["In our tests r²SCAN made most magnetic metals' net moments too large, a few by over half. A weak moment can be several times too large, and even a large one may not be real."], "caution": "Some of these results are doubtful; see the notes after them.", "structure": {"cell": {"a": 3.817}, "sites": [["Mn", "3c", 0, 0.5, 0.5], ["Ir", "1a", 0, 0, 0]], "relaxed_in": "r²SCAN", "starting_structure": "a calculated one from the Alexandria database", "before_relaxation": {"space_group": "Pm-3m", "cell": {"a": 3.694}, "sites": [["Mn", "3c", 0, 0.5, 0.5], ["Ir", "1a", 0, 0, 0]]}}, "values": {"volume_Å3_per_atom": 13.9, "density_g_per_cm3": 10.66, "formation_energy_eV_per_atom": -0.363, "cohesive_energy_eV_per_atom": 4.57, "band_gap_eV": 0.0, "formation_energy_with_spin_orbit_eV_per_atom": -0.359, "band_gap_with_spin_orbit_eV": 0.0, "magnetic_order": "ferrimagnetic", "net_spin_moment_μB_per_formula_unit": 3.7, "largest_atomic_spin_moment_μB": 3.74}, "notes_on_the_results": {"notes": ["Relaxed Mn₃Ir: space group Pm-3m, 4 atoms in the primitive cell, 13.90 Å³ per atom, 10.66 g/cm³", "Neighbours: Mn has 8 Mn at 2.70 Å and 4 Ir at 2.70 Å [cuboctahedron]. Ir has 12 Mn at 2.70 Å [cuboctahedron]. The shortest Ir–Ir distance is 3.82 Å.", "Formation energy: −0.363 eV per atom, from antiferromagnetic δ-Mn (space group Im-3m, lower in r²SCAN than its usual form) and fcc Ir (space group Fm-3m).", "Cohesive energy: 4.57 eV per atom, from free atoms. The elements' own are Mn 3.23, Ir 7.12. The calculated values leave out spin–orbit coupling, which lowers the cohesive energy of this crystal by 0.19 eV per atom, to 4.38. That estimate combines the change in its formation energy with those in the elements' own cohesive energies.", "Magnetism: ferrimagnetic, with a net moment of 3.70 μB per formula unit (μ₀M = 0.776 T). Spins are opposed in 2/3 of the Mn–Mn pairs at 2.70 Å and in none at 3.82 Å. The moments within atomic spheres, whose radii are about 0.4 of each atom's shortest bond and so grow with it, are Mn 3.64 and −3.74; Ir 0.14 μB.", "This is the lowest state found from six collinear starts. On the structure relaxed from parallel spins, rougher runs with fewer k-points give the states these energies in meV per Mn, by the share of Mn–Mn pairs that are opposed: this order (2/3 at 2.77 Å and none at 3.91 Å), −349; 1/3 at 2.77 Å and 1/3 at 3.91 Å, −299; 2/3 at 2.77 Å and 1/3 at 3.91 Å, −289; half at 2.77 Å and all at 3.91 Å, −194; parallel, 0. With each relaxed and with the full k-points, this state lies 399 meV per Mn below parallel spins.", "By our own fit to the orders' energies, the couplings compete. So a non-collinear order, which this search leaves out, is likely to be lower.", "This order strains the crystal by up to 2.2%, which is averaged out in the structure above.", "Band gap (r²SCAN): none, so it is a metal. The density of states at the Fermi level, averaged over about 0.1 eV, is 0.37 per eV per atom. Its spin polarisation is 37%, in favour of the minority spin.", "In r²SCAN it is a metal with spin–orbit coupling and without it. The coupling raises the density of states at the Fermi level by 0.01 per eV per atom, to 0.38.", "Spin moments in μB with the coupling (and without it, on the same k-mesh), given without their signs, and started from the ground state's own along c: Mn 3.67 (3.68), net 3.71 (3.71) per formula unit. Orbital moments aren't counted.", "In r²SCAN the coupling raises the formation energy by 0.004 eV per atom, to −0.359."]}, "run_times": {"this_calculation": ["r²SCAN single point, 10 runs (spin-polarised): from 4 s (4 atoms, 9×9×9 k-mesh, light settings) to 29 s (8 atoms, 432 k-points, light settings) on 4 vCPUs, summing to 2.0 min.", "r²SCAN relaxation, 3 runs (4 atoms, 686 k-points, spin-polarised): from 4 s (2 steps) to 10 s (6 steps) on 4 vCPUs (AMD EPYC), summing to 21 s.", "r²SCAN relaxation, 4 runs (spin-polarised): from 5 s (8 atoms, 294 k-points, 6 steps) to 18 s (4 atoms, 3,718 k-points, 4 steps) on 16 vCPUs, summing to 36 s.", "r²SCAN single point (4 atoms, 9×9×9 k-mesh, spin-polarised, light settings): 4 s on 4 vCPUs (AMD EPYC).", "r²SCAN single point with band energies (4 atoms, 3,718 k-points, bands at 322 k-points, spin-polarised): 11 s on 16 vCPUs (AMD EPYC).", "r²SCAN single point with density of states (4 atoms, 2,662 k-points, spin-polarised): 17 s on 4 vCPUs (AMD EPYC).", "r²SCAN+SOC single point with density of states (4 atoms, 2,662 k-points): 71 s on 16 vCPUs (Intel Xeon).", "Together these used 42 vCPU-minutes."]}}